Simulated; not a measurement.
{"step": "RuCl2(CO)3* + H* → RuCl(CO)3* + HCl*", "covered_by": "H*, 10 in the cell, or 10.3 a nm²", "face": "CsCl-type RuSi(110)", "about": "Part of a network of reactions for the thermal atomic layer deposition of RuSi on itself. The slab was cut from the crystal at rev-vdW-DF2's lattice (a = 2.931 Å), and is 6.3 Å thick, with its lowest 50% of atoms held and Ru and Si outermost. In rev-vdW-DF2 it had the lowest surface energy of 8 endings of 5 low-index faces that aren't polar, each in its smallest cell, at chemical potentials midway between those of the film's equilibria with its two neighbouring solids. In rev-vdW-DF2's tests of this slab with Cl, CO and an adatom, a finer k-mesh than the energies' moved an energy of adsorption by up to 0.03 eV (1.5%), a wider cell (where the site was the same) by 0.02 eV (1.1%), and more held layers by 0.04 eV (2.2%), where the percentages are of those energies' mean size. The film is taken to be this form of the crystal, though it may grow in another, or be amorphous.", "method": "Plane-wave PAW DFT in our DFT code. rev-vdW-DF2 made the structures and vibrations, from starts that learned potentials proposed, and r²SCAN+rVV10, optB88-vdW and RPBE are single points on those structures. optB88-vdW is close kin to rev-vdW-DF2, so their agreement shows little. RPBE has no dispersion, so it binds large fragments too weakly, to the slab and to each other. A star marks what is adsorbed. Energies are electronic, with no zero-point energy unless they say so. PET-MAD ran with D3 dispersion. The slab is Ru32Si32, with its lowest 32 atoms held, in a cell of 0.97 nm² by 25 Å, with a dipole correction. Its k-mesh is 2×2 shifted for structures and 3×3 for energies, which are extrapolated from a Gaussian smearing of 0.2 eV. Each energy had a search for lower electronic states. rev-vdW-DF2's also tested for a magnet, and the other methods have spin only where it found one. In a bond or a structure the slab's atoms are marked (s) and the layer's (l), and z is from the slab's highest atom under the layer alone. Atoms count as bonded within 1.22 times the sum of their covalent radii plus 0.1 Å, and hollows of different stacking aren't told apart. Wavenumbers are with the slab held still, so by the reduced mass the stretch of a bond to one of its atoms is too low, by up to about half where that atom is much the lighter. The layer is held still too, so the stretch of a heavy atom's bond to one of its light atoms can be several times too low. The layer's copies are spectators, and whatever the equation names is added to them. Every structure has that same count, which stay whole on the slab but are arranged anew, and its energy is taken against the layer alone, as its own search arranged it, which needn't be the lowest way. What is added can squeeze the spectators into the rest of a small cell, which can cost more than on a wide face at this coverage. Only a metal atom that is added, bare or in a complex, may bond to spectators, and not if one of its ligands is their like. Any other bond to one counts as another species, and so as another step. Whether such a layer would form, or last at a process's temperature, isn't tested here. Each reactant and product is at its lowest found, in a cell of its own with the whole layer. But RuCl2(CO)3* was sought by landing the free molecule, so a lower form may lie behind a barrier. A path may pass through such a form, and the values still count from the given one.", "the_layer_alone_in_rev-vdW-DF2": {"copies_by_their_bonds": {"H to 1 Ru": 10}}, "search": "The learned potential PET-MAD began 36 scans and 80 guesses with the bonds half made, tried tops in 96 further arrangements of the spectators, and refined the lowest. A further search put DFT's top on the clean face among the spectators. DFT tried only the lowest few paths, and a lower one may exist. Moves between sites, of the spectators too, are taken to be faster than the step.", "known_errors": ["Against 15 barriers of small molecules on Ru, Rh, Ir and NiAl, derived from measurements (three are those of functionals that match molecular beams, one of them RPBE), the mean absolute error was 0.41 eV (46% of the mean size) in rev-vdW-DF2, 0.50 (55%) in r²SCAN+rVV10, 0.35 (39%) in optB88-vdW and 0.16 (18%) in RPBE. On average rev-vdW-DF2 put the 7 from the gas 0.56 eV (77%) too low, the 5 splittings on the surface 0.29 eV (31%) too low and the 3 recombinations 0.28 eV (22%) too high. In rev-vdW-DF2, 29 differences between them of over 0.2 eV (0.87 on average) were 58% off, and 86% had the right sign. So rev-vdW-DF2 missed our pass mark (0.2 eV and 25%, with differences under 50% off and 85% right in sign). RPBE met it. Trends between faces are barely tested. No measured case had a halogen, a precursor or a large ligand, or was on Mo or a silicide.", "In all 26 whole reactions that were checked against tabulated enthalpies (of metal halides, carbonyls and RuO₄), all four methods put the way from the gaseous precursor to the film too far uphill, by a mean 1.6 to 1.9 eV a molecule (47% to 57% of the mean size). Their spread doesn't show this error, and how it's shared among the steps is unknown.", "That check is of clean faces. Among spectators only two values were checked, water's binding among O on Ru and CO's barrier to burning among O on Rh (with 0.44 of a layer, against the measured 0.5), and the mean absolute error was 0.18 eV (20% of the mean size) in rev-vdW-DF2, 0.33 (37%) in r²SCAN+rVV10, 0.18 (21%) in optB88-vdW and 0.27 (30%) in RPBE. These are too few for a pass.", "A lower arrangement may exist. A fragment that is no step's reactant has seldom had such a start.", "Of 161 random states and tops on covered faces, a search twice as long from another seed found one lower by over 0.1 eV for 29 (18%), by 1.12 eV at most, and only a higher one for 25. It found one for 1 of the 2 that had none.", "In 14 random cases with no spin in the narrower cells, VASP's r²SCAN+rVV10 gave the saddles' heights over their two ends within 0.008 eV of this program's on average (1.0% of their mean size), and 0.04 eV at worst."], "outcome": "The top is a saddle that was converged on DFT's forces, with a negative curvature along its mode. DFT relaxations from its two sides gave the structures before and after it. Those could stop at 0.05 eV/Å, so either may be a shelf and no true minimum.", "top_above_the_reactants_eV": {"covered": {"rev-vdW-DF2": 1.35, "r²SCAN+rVV10": 1.61, "optB88-vdW": 1.22, "RPBE": 1.08, "range": "0.53 eV, 40% of their mean size (0.39 eV without RPBE)"}, "clean": {"rev-vdW-DF2": 1.0, "r²SCAN+rVV10": 1.13, "optB88-vdW": 1.0, "RPBE": 0.9}}, "rise_of_the_top_from_the_clean_face_eV": {"rev-vdW-DF2": 1.44, "r²SCAN+rVV10": 1.31, "optB88-vdW": 1.6, "RPBE": 1.35, "range": "0.29 eV, 20% of their mean size (0.29 eV without RPBE)", "signs": "agree"}, "rates": {"about": "By transition-state theory, at kT/h over the highest in free energy of the top and the two sides, with no tunnelling, diffusion or count of equivalent paths. Where two fragments meet, a constant is per site, and is to be multiplied by both coverages. The adsorbate's atoms vibrate harmonically on a rigid slab, with imaginary modes and those under 50 cm⁻¹ raised to that, which understates the entropy of what is loosely bound. They leave out the layer's own vibrations and the entropy of its arrangements. The products apart have no energy here, so no rise to them is counted.", "°C": [200, 300, 400], "forward": {"rev-vdW-DF2_zero_point_change_to_the_top_eV": -0.03, "rev-vdW-DF2_prefactor_over_the_top_at_300_°C_per_s": "2.1e+13", "log10_rate_constant_per_s": {"rev-vdW-DF2": [-0.9, 1.6, 3.4], "r²SCAN+rVV10": [-3.6, -0.6, 1.5], "optB88-vdW": [0.6, 2.8, 4.4], "RPBE": [2.1, 4.1, 5.5], "range": [5.7, 4.7, 4.0], "range_without_RPBE": [4.2, 3.4, 2.9]}}}, "in_rev-vdW-DF2": {"apart": {"RuCl2(CO)3*": "Ru to 2 Ru and 1 Si; C to 1 Ru (×2); Cl to 1 Ru (×2)", "H*": "H to 1 Ru"}, "along_the_path": {"before": {"eV_against_the_top_on_the_structures_mesh": -0.84, "parting_Ru1–Cl9_Å": 2.59, "forming_Cl9–H10_Å": 2.89, "bonded": "Ru to 2 Ru and 1 Si; C to 1 Ru (×2); Cl to 1 Ru; Cl to 1 Si; H to 1 Ru"}, "top": {"eV_against_the_top_on_the_structures_mesh": 0.0, "parting_Ru1–Cl9_Å": 3.31, "forming_Cl9–H10_Å": 1.35, "bonded": "Ru to 2 Ru and 1 Si; C to 1 Ru (×2); Cl to 1 Ru"}, "after": {"eV_against_the_top_on_the_structures_mesh": -0.11, "parting_Ru1–Cl9_Å": 4.45, "forming_Cl9–H10_Å": 1.32, "bonded": "Ru to 2 Ru and 1 Si; C to 1 Ru (×2); Cl to 1 Ru"}}, "at_the_top": {"bonds_to_the_slab_Å": {"Ru1–Si(s)": [2.48], "Ru1–Ru(s)": [2.9, 2.91], "C2–Ru(s)": [2.12], "C6–Ru(s)": [2.24], "Cl8–Ru(s)": [2.55]}, "own_bonds_Å": {"Ru1–C2": 1.97, "C2–O3": 1.19, "Ru1–C4": 1.94, "C4–O5": 1.15, "Ru1–C6": 1.95, "C6–O7": 1.18, "Ru1–Cl8": 2.51, "Cl9–H10": 1.35}, "bader_charge_e": -0.75, "bader_charges_e": {"Ru1": 0.58, "C2": 0.76, "O3": -1.11, "C4": 0.99, "O5": -1.08, "C6": 0.76, "O7": -1.11, "Cl8": -0.46, "Cl9": -0.32}, "work_function_eV": {"the_layer_alone": 5.34, "with_it": 5.63}, "wavenumbers_cm-1": "44i 39 56 62 75 85 94 97 106 115 137 186 198 236 242 341 359 370 406 416 423 456 464 468 514 590 1751 1788 2002 2048", "to_the_nearest_spectators_Å": ["C6–H(l) 2.20", "O7–H(l) 2.57", "Cl8–H(l) 2.66"], "structure_Å": "Ru1 0.00 0.00 2.17; C2 -0.28 1.95 2.01; O3 -0.47 2.85 2.76; C4 -0.05 0.01 4.11; O5 -0.10 0.05 5.25; C6 -1.95 -0.14 2.20; O7 -2.93 -0.07 2.86; Cl8 2.50 0.14 2.24; Cl9 0.97 -2.97 3.29; H10 1.45 -3.06 2.03; Si(s) 0.81 -0.67 -0.08; Ru(s) -0.09 1.83 -0.10; Ru(s) -1.85 -0.52 -0.01; Ru(s) 3.44 -0.56 -0.03; H(l) -2.48 -1.90 0.99; H(l) -4.41 1.31 1.28; H(l) 4.57 -1.07 1.08"}}, "doubts": ["Some of these results are doubtful; see the notes after them."], "notes_on_the_results": {"doubts": ["In rev-vdW-DF2 1 of 5 starts of H* didn't stay as they were. The lowest of those bonded to a spectator, or changed or pushed off one, 0.05 eV below the given state, which may be short-lived."]}, "run_times": ["a search for a fragment's layers with the learned potential PET-MAD (87 atoms): 1,477 s on 16 vCPUs (AMD EPYC).", "anneals by molecular dynamics, and relaxations with a learned potential, and not DFT (74 atoms): 25 s on one shared H100.", "relaxations with a learned potential, and not DFT (74 atoms): 1 s on one shared H100.", "rev-vdW-DF2 relaxation of a slab in our DFT code, 4 runs (74 atoms): 36 to 71 s each on 16 vCPUs (AMD EPYC).", "rev-vdW-DF2 single point on a slab in our DFT code, with a search for lower electronic states, 4 runs (74 to 84 atoms): 38 to 266 s each on 16 vCPUs (AMD EPYC, Intel Xeon).", "a search for a fragment's poses with the learned potential PET-MAD (73 atoms): 981 s on 16 vCPUs (AMD EPYC).", "a search for a step's saddles with the learned potential PET-MAD, 3 runs (74 to 84 atoms): 1,014 to 4,607 s each on 16 vCPUs (AMD EPYC).", "a search for a fragment's poses among spectators with the learned potential PET-MAD (83 atoms): 593 s on 16 vCPUs (AMD EPYC).", "rev-vdW-DF2 search for a saddle and its ends in our DFT code, with the learned potential PET-MAD choosing the steps (84 atoms): 1,485 s on 16 vCPUs (Intel Xeon).", "r²SCAN+rVV10 single point on a slab in our DFT code, with a search for lower electronic states, 2 runs (74 to 84 atoms): 104 to 115 s each on 16 vCPUs (AMD EPYC, Intel Xeon).", "optB88-vdW single point on a slab in our DFT code, with a search for lower electronic states, 2 runs (74 to 84 atoms): 35 to 122 s each on 16 vCPUs (AMD EPYC, Intel Xeon).", "RPBE single point on a slab in our DFT code, with a search for lower electronic states, 2 runs (74 to 84 atoms): 38 to 46 s each on 16 vCPUs (Intel Xeon).", "rev-vdW-DF2 force constants of an adsorbate by finite differences in our DFT code, 2 runs (84 atoms): 1,073 to 1,129 s each on 16 vCPUs (Intel Xeon)."]}